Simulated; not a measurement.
{"material": "RhGa on β-Ga₂O₃(100)", "family": "contacts to zinc oxide and gallium oxide", "design": {"semiconductor": "beta-Ga2O3", "face": "(100)", "contact": "RhGa"}, "name": "RhGa on β-Ga₂O₃(100)", "semiconductor": "beta-Ga2O3", "semiconductor_face": "(100)", "contact": "RhGa", "contact_structure": "relaxed from COD 1540930", "contact_space_group": "Pm-3m", "spin": "none, so any magnetic order is left out", "terminating_element": null, "segregated_element": null, "method": "Periodic cells of alternating semiconductor and contact, each with two interfaces and its own orientation of the contact, which takes the strain. The learned potential PET-MAD chose each cell's endings and arrangement. The DFT code then relaxed all but the semiconductor's middle in r²SCAN (PAW, 480 eV). A barrier joins r²SCAN's Fermi level to the bulk's HSE06 band edges through the electrostatic potential in that middle. It and the interface energy are means of the cell's two interfaces. The interface energy is against the bulk semiconductor and the strained contact, whose strain energy is the learned potential's, at the chemical potentials given, which are in the middle of any range that is left free, and against the pure element for any added atoms. That with no reservoir has each cell at the potentials that favour it least, of those that the two crystals allow. A relaxation has settled once its forces are under 0.12 eV/Å and the next step promises under 0.03 eV, or once they are under 0.35 eV/Å and two steps have gained under 0.03 eV.", "check_against_measurements": {"summary": "This method failed its comparison with measurements on such contacts. Against published electron barriers of 28 contacts on ZnO and β-Ga₂O₃, it was 0.57 eV off (root mean square), and 0.28 eV too low on average. The difference between two contacts was 0.75 eV off, which is worse than the 0.25 eV of predicting none, as it makes barriers vary with the metal far more than measured ones do. Compounds and interface energies are unchecked. That comparison came before the search was made to favour stoichiometric faces, and a rerun of most of its cases was still worse than predicting none. The calculated gaps of ZnO and β-Ga₂O₃ are only 2.50 and 4.19 eV, against a measured 3.35 (as quoted in Allen's thesis, University of Canterbury, 2008) and 4.88 (as quoted by Mock et al., Physical Review B 96, 245205, 2017), so hole barriers are probably too low. So these values are this method's, and aren't known to be a real contact's.", "properties": {}}, "notes": ["with one cell, the barrier is that of the arrangement found, and another search could give a different one", "every interface is clean and at 0 K; the search lets the outer 3 to 4 Å of each crystal mix, which for a reactive metal can take up most or all of the contact, as that may be only 11 Å thick", "the search is short and can miss the lowest arrangement, and the barriers have no image lowering or band bending", "the k-mesh is shifted to leave out the zone's centre, so states at a band's very edge aren't sampled; a negative barrier means that the Fermi level lies in the band, and its size is rough", "in choosing the cells, any more or less O than a stoichiometric face has was priced at whichever end of the semiconductor's range of chemical potentials favours it least"], "caution": "Some of these results are doubtful; see the notes after them.", "electron_barrier_eV": 0.86, "hole_barrier_eV": 3.33, "hse06_band_gap_eV": 4.19, "interface_energy_J_per_m2": 0.73, "interface_energy_with_no_reservoir_J_per_m2": 1.0, "values_are": "means over the cells", "cells_without_a_result": 0, "barrier_standard_error_eV": 0.5, "barrier_standard_error_is": "from the difference between a cell's two interfaces", "chemical_potentials_against_the_elements_eV": {"Ga": -0.73, "O": -2.99, "Rh": -0.73}, "cells": [{"contact_face": "(100)", "contact_strains_percent": [1.2, -3.3], "area_angstrom2": 35.3, "formula": "Ga47O44Rh16", "electron_barrier_eV": 0.86, "hole_barrier_eV": 3.33, "interface_energy_J_per_m2": 0.73, "rough_electron_barriers_at_the_semiconductors_upper_and_lower_faces_from_the_field_in_its_middle_eV": [1.36, 0.35], "k_mesh": [6, 4, 1], "largest_force_eV_per_angstrom": 0.074, "relaxation_settled": true, "thickest_mixed_layer_angstrom": 0.0, "contact_atoms": 34, "contact_atoms_over_3.6_angstrom_from_the_semiconductors": 21, "structure_from_the_learned_potential": {"lattice_angstrom": [[0.0, 5.808, 0.0], [-6.077, 0.0, 0.0], [-0.003, -0.056, 35.783]], "species": ["Ga", "Ga", "Ga", "Ga", "Rh", "Rh", "Rh", "Rh", "Ga", "Ga", "Ga", "Ga", "O", "O", "O", "O", "Ga", "Ga", "Ga", "Ga", "O", "O", "O", "O", "O", "O", "O", "O", "Ga", "Ga", "Ga", "Ga", "O", "O", "O", "O", "Ga", "Ga", "Ga", "Ga", "O", "O", "O", "O", "O", "O", "O", "O", "Ga", "Ga", "Ga", "Ga", "O", "O", "O", "O", "Ga", "Ga", "Ga", "Ga", "O", "O", "O", "O", "O", "O", "O", "O", "Ga", "Ga", "Ga", "Ga", "O", "O", "O", "O", "Ga", "Ga", "Ga", "O", "O", "O", "O", "Ga", "Ga", "Ga", "Ga", "Rh", "Rh", "Rh", "Rh", "Ga", "Ga", "Ga", "Ga", "Rh", "Rh", "Rh", "Rh", "Ga", "Ga", "Ga", "Ga", "Rh", "Rh", "Rh", "Rh"], "cartesian_positions_angstrom": [[-3.036, 2.95, -13.66], [0.001, 2.95, -13.66], [0.002, 0.045, -13.62], [-3.036, 0.045, -13.62], [-4.557, 1.495, -12.152], [-1.519, 1.495, -12.153], [-1.52, 4.401, -12.145], [-4.558, 4.401, -12.145], [-3.039, 2.945, -10.748], [0.0, 2.945, -10.748], [-4.556, 0.045, -10.122], [-1.518, 0.047, -10.122], [-6.075, 0.066, -9.009], [-3.036, 0.066, -9.009], [-3.039, 2.925, -8.858], [-0.0, 2.925, -8.858], [-4.558, 2.945, -7.796], [-1.52, 2.945, -7.796], [0.0, 5.764, -7.066], [-3.038, 5.764, -7.066], [-4.556, 4.556, -6.967], [-1.518, 4.556, -6.967], [-4.557, 1.35, -6.884], [-1.518, 1.35, -6.884], [-3.038, 0.157, -5.068], [0.001, 0.157, -5.068], [-3.038, 2.77, -4.931], [0.0, 2.77, -4.931], [-1.519, 1.561, -4.864], [-4.557, 1.561, -4.864], [-3.038, 4.38, -4.054], [0.0, 4.38, -4.054], [-1.519, 4.423, -3.02], [-4.557, 4.423, -3.02], [-1.519, 1.426, -2.931], [-4.557, 1.426, -2.931], [0.0, 1.469, -1.897], [-3.038, 1.469, -1.897], [-1.519, 4.288, -1.087], [-4.557, 4.288, -1.087], [0.0, 3.079, -1.02], [-3.038, 3.079, -1.02], [0.0, 5.69, -0.913], [-3.038, 5.69, -0.913], [-1.519, 4.504, 0.913], [-4.557, 4.504, 0.913], [-1.519, 1.308, 1.02], [-4.557, 1.308, 1.02], [0.0, 0.099, 1.087], [-3.038, 0.099, 1.087], [-1.519, 2.918, 1.897], [-4.557, 2.918, 1.897], [0.0, 2.961, 2.931], [-3.038, 2.961, 2.931], [0.0, 5.772, 3.02], [-3.038, 5.772, 3.02], [-4.557, 0.006, 4.054], [-1.519, 0.006, 4.054], [0.0, 2.826, 4.864], [-3.038, 2.826, 4.864], [-4.557, 1.616, 4.931], [-1.519, 1.616, 4.931], [-4.558, 4.229, 5.036], [-1.519, 4.23, 5.046], [-3.047, 3.051, 6.875], [-6.067, 3.051, 6.876], [-3.042, 5.626, 6.988], [-6.074, 5.626, 6.988], [-4.559, 4.435, 7.029], [-1.52, 4.432, 7.052], [-2.974, 1.446, 7.841], [-0.061, 1.447, 7.843], [-4.556, 1.462, 8.85], [-1.518, 1.517, 8.871], [-4.559, 4.313, 9.011], [-1.52, 4.356, 9.084], [-3.054, 4.331, 10.056], [-6.063, 4.334, 10.057], [-4.556, 1.436, 10.677], [-3.225, 0.039, 11.16], [-5.89, 0.042, 11.159], [-5.888, 2.83, 11.169], [-3.224, 2.826, 11.168], [-0.006, 5.789, 13.004], [-3.028, 5.789, 13.005], [-0.005, 2.9, 13.011], [-3.029, 2.898, 13.011], [-1.519, 4.344, 14.435], [-4.558, 1.437, 14.469], [-1.519, 1.438, 14.478], [-4.557, 4.343, 14.524], [-3.04, 2.889, 16.039], [-6.075, 2.89, 16.04], [-3.04, 5.798, 16.039], [-6.075, 5.798, 16.039], [-1.521, 1.439, 17.562], [-4.559, 1.439, 17.572], [-1.521, 4.344, 17.549], [-4.559, 4.345, 17.582], [-3.037, 2.893, 19.079], [-6.079, 2.893, 19.079], [-3.038, 5.796, 19.089], [-6.079, 5.796, 19.089], [-1.521, 1.44, 20.579], [-4.559, 1.44, 20.583], [-1.521, 4.345, 20.58], [-4.559, 4.345, 20.586]]}, "structure_relaxed_in_r2scan": {"lattice_angstrom": [[0.0, 5.808, 0.0], [-6.077, 0.0, 0.0], [0.0, -0.057, 35.705]], "species": ["Ga", "Ga", "Ga", "Ga", "Rh", "Rh", "Rh", "Rh", "Ga", "Ga", "Ga", "Ga", "O", "O", "O", "O", "Ga", "Ga", "Ga", "Ga", "O", "O", "O", "O", "O", "O", "O", "O", "Ga", "Ga", "Ga", "Ga", "O", "O", "O", "O", "Ga", "Ga", "Ga", "Ga", "O", "O", "O", "O", "O", "O", "O", "O", "Ga", "Ga", "Ga", "Ga", "O", "O", "O", "O", "Ga", "Ga", "Ga", "Ga", "O", "O", "O", "O", "O", "O", "O", "O", "Ga", "Ga", "Ga", "Ga", "O", "O", "O", "O", "Ga", "Ga", "Ga", "O", "O", "O", "O", "Ga", "Ga", "Ga", "Ga", "Rh", "Rh", "Rh", "Rh", "Ga", "Ga", "Ga", "Ga", "Rh", "Rh", "Rh", "Rh", "Ga", "Ga", "Ga", "Ga", "Rh", "Rh", "Rh", "Rh"], "cartesian_positions_angstrom": [[-3.039, 2.947, -13.624], [0.001, 2.947, -13.624], [0.0, 0.041, -13.554], [-3.039, 0.041, -13.554], [-4.557, 1.506, -12.143], [-1.519, 1.508, -12.143], [-1.519, 4.386, -12.138], [-4.557, 4.385, -12.134], [-3.039, 2.944, -10.737], [0.0, 2.944, -10.737], [-4.558, 0.044, -10.131], [-1.519, 0.048, -10.132], [-6.077, 0.062, -8.997], [-3.038, 0.062, -8.997], [-3.038, 2.922, -8.848], [-0.0, 2.922, -8.848], [-4.558, 2.947, -7.795], [-1.519, 2.948, -7.794], [-0.0, 5.763, -7.064], [-3.038, 5.763, -7.064], [-4.558, 4.556, -6.953], [-1.519, 4.556, -6.952], [-4.558, 1.35, -6.871], [-1.519, 1.35, -6.871], [-3.038, 0.162, -5.049], [0.0, 0.162, -5.049], [-3.038, 2.77, -4.931], [0.0, 2.77, -4.931], [-1.519, 1.561, -4.864], [-4.557, 1.561, -4.864], [-3.038, 4.38, -4.054], [0.0, 4.38, -4.054], [-1.519, 4.423, -3.02], [-4.557, 4.423, -3.02], [-1.519, 1.426, -2.931], [-4.557, 1.426, -2.931], [0.0, 1.469, -1.897], [-3.038, 1.469, -1.897], [-1.519, 4.288, -1.087], [-4.557, 4.288, -1.087], [0.0, 3.079, -1.02], [-3.038, 3.079, -1.02], [0.0, 5.69, -0.913], [-3.038, 5.69, -0.913], [-1.519, 4.504, 0.913], [-4.557, 4.504, 0.913], [-1.519, 1.308, 1.02], [-4.557, 1.308, 1.02], [0.0, 0.099, 1.087], [-3.038, 0.099, 1.087], [-1.519, 2.918, 1.897], [-4.557, 2.918, 1.897], [0.0, 2.961, 2.931], [-3.038, 2.961, 2.931], [0.0, 5.772, 3.02], [-3.038, 5.772, 3.02], [-4.557, 0.006, 4.054], [-1.519, 0.006, 4.054], [0.0, 2.826, 4.864], [-3.038, 2.826, 4.864], [-4.557, 1.616, 4.931], [-1.519, 1.616, 4.931], [-4.557, 4.222, 5.025], [-1.519, 4.224, 5.034], [-3.046, 3.048, 6.871], [-6.068, 3.048, 6.871], [-3.041, 5.625, 6.98], [-6.073, 5.625, 6.98], [-4.557, 4.431, 7.033], [-1.518, 4.43, 7.056], [-2.976, 1.442, 7.846], [-0.062, 1.442, 7.846], [-4.557, 1.463, 8.848], [-1.518, 1.5, 8.873], [-4.557, 4.317, 9.008], [-1.519, 4.347, 9.078], [-3.053, 4.336, 10.058], [-6.06, 4.336, 10.058], [-4.557, 1.439, 10.676], [-3.224, 0.044, 11.158], [-5.89, 0.044, 11.158], [-5.892, 2.828, 11.166], [-3.222, 2.828, 11.166], [-0.01, 5.786, 13.001], [-3.027, 5.786, 13.001], [-0.011, 2.895, 13.006], [-3.026, 2.895, 13.006], [-1.519, 4.342, 14.416], [-4.557, 1.436, 14.438], [-1.519, 1.436, 14.471], [-4.557, 4.342, 14.51], [-3.042, 2.887, 16.026], [-6.073, 2.887, 16.026], [-3.041, 5.795, 16.028], [-6.073, 5.795, 16.028], [-1.519, 1.438, 17.53], [-4.557, 1.437, 17.524], [-1.519, 4.341, 17.505], [-4.557, 4.341, 17.552], [-3.038, 2.89, 19.064], [-6.077, 2.89, 19.064], [-3.037, 5.793, 19.064], [-6.077, 5.793, 19.064], [-1.519, 1.433, 20.536], [-4.557, 1.433, 20.534], [-1.519, 4.345, 20.53], [-4.557, 4.346, 20.547]]}}], "notes_on_the_results": {"notes": ["the search could add or remove atoms at the chemical potentials given, as if from a reservoir, and the interface energy includes what that gained; had the two crystals been their only source, with pure elements left over, the same cells would give 1.00 J/m², or less if those elements reacted in turn", "the valence edge is the highest level on the k-mesh, without spin–orbit coupling, so the gap and the hole barrier may be a little over this method's converged values"]}, "run_times": ["structure search with the learned potential PET-MAD (107 atoms): 571 s on 16 vCPUs (AMD EPYC).", "r²SCAN relaxation (107 atoms): 70 s on 16 vCPUs (AMD EPYC).", "r²SCAN single point (107 atoms): 241 s on 16 vCPUs (AMD EPYC)."]}